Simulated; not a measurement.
{"formula": "V4GaC2Sb", "space_group": "P-6m2", "property": "optical response and colour of a metal", "method": {"name": "r²SCAN", "program": "dft", "known_error": "In our tests on 21 metals, its reflectance near 633 nm missed the measured one by 4 percentage points in the median, but by 19 to 28 in copper, TiN and AuAl₂, and in an earlier test by 38 in VN."}, "notes": ["The spectrum is that of independent particles, without local fields or spin–orbit coupling. The free electrons' damping isn't calculated, but taken as 0.1 eV. The transitions between bands are smeared by 0.1 eV, and their lifetimes, which would smooth peaks and dips, are left out.", "A reflectance is a flat surface's at normal incidence, and the colour is that of its mirror reflection in daylight. They and ε are means over polarisations. The film is free-standing and has that mean ε, and the sunlight is AM1.5G. The sphere is far smaller than the wavelength, and a value for a range is a mean over photon energy. The dip is the lowest clear local minimum from 390 to 750 nm, and its place is only rough.", "These are the figures of the magnetic order that is given, and can change much with that order. The plasma energy and colour can be far off if the moments are false.", "The lowest plasmon is taken as the first energy at which ε₁ rises through zero with an ε₂ under 2, or under 5 if that zero is sharp. The strongest peak of energy loss can lie far higher. Over 8 eV ε₁ often grazes zero, so the plasmon can be many eV wide, and another zero could have counted. Its energy hasn't been tested against measurement.", "The remaining notes are on the crystal's structure and ground state.", "r²SCAN can give a metal moments that are too large, or that the real one lacks, and can choose the wrong order."], "caution": "The crystal's structure or ground state is in some doubt; see the notes after the results.", "values": {"unscreened_plasma_energy_of_free_electrons_eV": 3.66, "least_unscreened_plasma_energy_over_polarisations_eV": 2.26, "polarisation_of_plasmon_and_onset": "across c", "lowest_plasmon_eV": 17.68, "interband_onset_eV": null, "reflectance_percent": {"450 nm": 47, "550 nm": 58, "633 nm": 53, "650 nm": 54}, "permittivity_at_633_nm": {"ε1": 2.3, "ε2": 21}, "dip_in_reflectance": {"wavelength_nm": 620, "reflectance_percent": 53}, "interband_ε2": {"0.5 eV": 53, "0.75 eV": 57, "1 eV": 60, "1.25 eV": 34, "1.5 eV": 24, "2 eV": 21, "3 eV": 13, "5 eV": 13}, "colour_CIELAB": {"L*": 79, "a*": -5, "b*": 8, "C*": 10}, "sunlight_absorbed_by_an_opaque_piece_percent": 42, "daylight_through_a_10_nm_film_percent": 21, "width_of_hyperbolic_range_eV": 0.0, "absorption_of_a_small_sphere_in_water_um2_per_um3": {"400 to 700 nm": 15, "700 to 1350 nm": 4.9}, "mean_interband_ε2_from_800_to_2500_nm": 47}, "structure": {"cell": {"a": 3.06, "c": 12.552}, "sites": [["V", "2g", 0, 0, 0.3262], ["V", "2h", "1/3", "2/3", 0.1627], ["Ga", "1a", 0, 0, 0], ["C", "2i", "2/3", "1/3", 0.2446], ["Sb", "1d", "1/3", "2/3", 0.5]], "relaxed_in": "r²SCAN", "starting_structure": "a calculated one from the Open Quantum Materials Database"}, "ground_state": {"method": "r²SCAN", "program": "dft", "energy_above_hull_meV_per_atom": 107, "magnetic_order": "ferromagnetic", "kind_of_order_is_decided_in_this_method": false}, "notes_on_the_results": {"notes": ["The free electrons' plasma energy is 3.66 eV (4.2 across c and 2.3 along c). The plasmon is given for light polarised across c, where the crystal conducts best. That polarisation's ε₁ first rises through zero at 0.57 eV, but with an ε₂ of 57 that is too damped to count as a plasmon. The lowest zero that is sharp, or has little loss, is the plasmon at 17.68 eV.", "Up to 8 eV, the mean ε₂ of the transitions between bands has local peaks of 63 at 0.9 eV, 17 at 4.4 eV and 16 at 5.5 eV. For light polarised across c, the ε₂ of the transitions between bands is already over 1 at 0.3 eV, the lowest energy that is looked at, so no onset is given. A clear window, in which it stays under 1 just above the plasmon, is looked for only where the plasmon lies under 5 eV.", "At 633 nm, by axis, ε is 6.6 + 20i across c and −6.3 + 22i along c. Depending on the polarisation, it reflects 49% across c and 61% along c, a contrast of 12 points.", "The absorption of a small sphere of it in water has no strong, clear peak between 0.5 and 5 eV, but rises to 34 μm² per μm³ by 5 eV. The sphere's plasmon needs ε₁ near −3.5 and a small ε₂.", "From 1.51 eV to 2.37 eV, ε₁ is negative for one polarisation and positive for another, and that is the widest of several such stretches. But to count as hyperbolic it has to be larger in size than ε₂ in both, and no such range is 0.05 eV wide. Within that stretch it comes nearest at 1.72 eV, where ε is 6.7 + 19i across c and −12 + 29i along c.", "The remaining notes are on the crystal's structure and ground state.", "The magnetic order is undecided, since the lowest states are too close to rank with confidence."]}, "run_times": {"this_property": ["r²SCAN single point with independent-particle optics (8 atoms, 1,024 k-points, 99 bands, k·p interpolation between the k-points, spin-polarised): 3.6 min on 4 vCPUs (AMD EPYC)."]}}